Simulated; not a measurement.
{"formula": "BaZn2O3", "space_group": "Immm", "property": "quasiparticle band gap", "method": {"name": "G₀W₀ from r²SCAN with the DFT code's correction for the incomplete basis and the self-energy's off-diagonal terms, without phonons or spin–orbit coupling, but for the values that name the coupling", "program": "The DFT code, with the basis correction and the off-diagonal terms from", "known_error": "In our tests on 8 compounds of Zn, G₀W₀ from r²SCAN with the basis correction and the self-energy's diagonal alone missed 4 measured band gaps by 0.3 eV on average (by 11% in the median) and by 0.6 at worst, and was too wide in 3 and too narrow in 1. It lay from 0.13 eV below to 1.20 eV above the 4 measured optical gaps, which excitons can lower, and differed from them by 18% in the median. Spin–orbit coupling was included in those tests. This record also has the off-diagonal terms, which usually narrow the gaps of Zn's oxides. With them and with spin–orbit coupling, in 3 compounds of Zn, G₀W₀ from r²SCAN missed 3 measured band gaps by 0.2 eV on average (by 9% in the median) and by 0.3 at worst, and was too wide in 2 and too narrow in 1."}, "notes": ["For the gap with spin–orbit coupling, each band edge is moved as the coupling moves it in r²SCAN.", "Excitons absorb light below this gap: by some tens of meV in a covalent semiconductor, by up to several tenths of an eV in an oxide, and by 1 to 4 eV where molecular ions or separate groups, such as NO₂⁻ or VO₄³⁻, hold them.", "Coordinates of k are in the reciprocal axes of the conventional cell."], "values": {"band_gap_eV": 3.73, "gap_type": "indirect", "valence_top_at": "zone-boundary point k = (0.5, 0.5, 0)", "conduction_bottom_at": "Γ", "least_direct_gap_eV": 4.26, "least_direct_gap_at": "Γ", "numerical_error_eV": 0.25, "quasiparticle_weight_at_valence_top": 0.77, "quasiparticle_weight_at_conduction_bottom": 0.83, "gap_between_the_same_states_in_r²SCAN_eV": 2.11, "gap_between_the_same_states_with_bare_exchange_eV": 11.7, "band_gap_with_spin_orbit_eV": 3.73, "least_direct_gap_with_spin_orbit_eV": 4.26}, "structure": {"cell": {"a": 3.531, "b": 4.31, "c": 10.47}, "sites": [["Ba", "2a", 0, 0, 0], ["Zn", "4i", 0, 0, 0.3111], ["O", "2c", 0.5, 0.5, 0], ["O", "4j", 0.5, 0, 0.2146]], "relaxed_in": "r²SCAN", "starting_structure": "a calculated one from the Alexandria database"}, "ground_state": {"method": "r²SCAN", "program": "dft", "energy_above_hull_meV_per_atom": 23, "band_gap_eV": 2.11, "magnetic_order": "none"}, "notes_on_the_results": {"notes": ["On 64 k-points, with the screening and the empty bands cut off at 100 eV, G₀W₀'s gap is an unconverged 3.26 eV between the two states that form the edges with the basis correction, but before the bands mix. Extrapolating the mesh, from 32 and 64 points, changes that by +0.02 eV. The DFT code's own correction for the incomplete basis, taken from two further runs on that finer mesh, one without it and one with it and with the program's own choice of bands and screening cutoff, changes it by +0.54 eV. The self-energy's off-diagonal terms, which let the bands mix, are from one more run on that mesh, and change the gap by −0.09 eV. The numerical error is about ±0.25 eV, mostly from the basis. The basis's share of that error isn't measured for this crystal, but is taken as 40% of the correction, and at least 0.25 eV. That of the mixing isn't estimated, and is left out.", "Where r²SCAN mixes Zn's filled 3d levels into the valence top, the off-diagonal terms can undo part of that and raise the top, though no second code has checked by how much.", "The weights Z, the gaps between the same states and any remark on the bands' order are for the states before they mix.", "The compact d levels of Zn converge very slowly with the basis in GW, so where they form a band edge, the gap rests on the DFT code's correction for that basis, and may be off by a few tenths of an eV. Its accuracy isn't established for Zn, where the error may be larger.", "Spin–orbit coupling changes r²SCAN's gap by under 0.02 eV.", "The quasiparticle equation is linearised, but for the off-diagonal terms' effect, which is the difference between its roots with and without them. The weights Z are from the runs without the basis correction.", "The DFT code gives the quasiparticle levels and their correction for the basis, and our own scripts extrapolate them in k-points and interpolate them onto a denser mesh of k-points."]}, "run_times": {"this_property": ["G₀W₀@r²SCAN quasiparticle energies with their ground state, 2 runs (6 atoms, 207 bands, 100 eV screening cutoff): 10 s (32 k-points) and 16 s (64 k-points) on 4 vCPUs (Intel Xeon).", "r²SCAN single point with band energies (6 atoms, 128 k-points, bands at 18 k-points): 4 s on 4 vCPUs (AMD EPYC 9R45).", "G₀W₀@r²SCAN quasiparticle energies without the basis correction, with their ground state (6 atoms, 64 k-points, 207 bands, 100 eV screening cutoff): 84 s on 4 vCPUs (Intel Xeon).", "G₀W₀@r²SCAN quasiparticle energies with the basis correction, with their ground state (6 atoms, 64 k-points, 147 bands, 101 eV screening cutoff): 94 s on 4 vCPUs (Intel Xeon).", "G₀W₀@r²SCAN quasiparticle energies with the basis correction and off-diagonal terms, with their ground state (6 atoms, 64 k-points, 147 bands, 101 eV screening cutoff): 41 s on 4 vCPUs (Intel Xeon).", "r²SCAN+SOC single point with band energies (6 atoms, 128 k-points, with a search for the band edges over many further k-points): 13 s on 4 vCPUs (AMD EPYC 9R45).", "Together these used 17 vCPU-minutes."]}}